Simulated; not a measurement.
{"formula": "Cr6AlGe", "space_group": "Pm-3", "property": "orbital make-up of the electronic states", "method": {"name": "r²SCAN, with Löwdin's projections of the states", "program": "our DFT code", "known_error": "In our tests on 61 crystals, our DFT code and VASP agreed within 0.05 eV on a centre and 1 point on a share nine times in ten, but another choice of orbitals often changes a share by 10 to 60% of itself, and typically moves a centre by 0.1 eV, or by 0.3 for an early metal's d and 0.7 for a metal's p."}, "notes": ["Our DFT code projects the states on free atoms' orbitals, made orthogonal by Löwdin's method, and our own script averages over energy, so counts and shares are approximate.", "A shell's centre is the mean energy of the middle 80% of its filled states, over all its element's atoms, and its marks are the means around their 10% and 90% points. Its count includes its share of the bonds, so a formally empty shell has one too.", "Energies are from the Fermi level, and states are counted down to −17 eV. A shell may have gaps between its marks, so its centre is a mean and needn't be a level. Weight in a distant band can pull a mark far out, and the centre too.", "Densities of states are of both spins, and are converged to about 5%, except beside narrow peaks and in dips. Those at the Fermi level are averaged over about 0.1 eV, so beside a steep edge they take in its tail.", "The rest of the states lies in shells that aren't named, such as most elements' outer s, or in no orbital, as between the atoms. Most metals' empty p shells aren't projected on, so their neighbours' counts and shares take in part of that weight.", "The remaining notes are on the crystal's structure and ground state.", "r²SCAN puts the magnetic metals Cr, Fe and Co too low in energy beside many of their compounds, so one that has been made can seem unstable, most of all where that element is among its competing phases.", "r²SCAN can give a metal moments that are too large, or that the real one lacks, and can choose the wrong order."], "caution": "The crystal's structure or ground state is in some doubt; see the notes after the results.", "values": {"filled_shells": {"Cr 3d": {"electrons_per_atom": 5.1, "centre_eV": -2.27, "lower_mark_eV": -4.2, "upper_mark_eV": -0.7}, "Al 3p": {"electrons_per_atom": 2.5, "centre_eV": -3.22, "lower_mark_eV": -5.6, "upper_mark_eV": -1.0}, "Ge 4s": {"electrons_per_atom": 1.3, "centre_eV": -10.01, "lower_mark_eV": -10.8, "upper_mark_eV": -5.3}, "Ge 4p": {"electrons_per_atom": 3.1, "centre_eV": -4.13, "lower_mark_eV": -6.0, "upper_mark_eV": -1.5}}, "states_at_the_fermi_level_per_eV_per_atom": 0.43, "mean_states_per_eV_per_atom_in_ranges_from_the_fermi_level": {"−1.5 to 0 eV": 0.81, "−0.3 to 0 eV": 0.54, "0 to 0.3 eV": 0.41, "0 to 1.5 eV": 0.85}, "shares_at_the_fermi_level_percent": {"Cr 3d": 83, "Al 3p": 4, "Ge 4p": 3, "Ge 4s": 1, "the rest": 10}, "states_at_the_fermi_level_per_eV_per_atom_of_its_element": {"Cr 3d": 0.47, "Al 3p": 0.12, "Ge 4s": 0.017, "Ge 4p": 0.09}}, "structure": {"cell": {"a": 4.715}, "sites": [["Cr", "6f", 0.25, 0, 0.5], ["Al", "1a", 0, 0, 0], ["Ge", "1b", 0.5, 0.5, 0.5]], "relaxed_in": "r²SCAN", "starting_structure": "a guess, made by putting other elements into another crystal's structure, and relaxing or resizing it with learned potentials"}, "ground_state": {"method": "r²SCAN", "program": "our DFT code", "energy_above_hull_meV_per_atom": 99, "magnetic_order": "antiferromagnetic"}, "notes_on_the_results": {"notes": ["Within 1.5 eV of the Fermi level the density of states, per eV and atom and averaged over about 0.1 eV, is highest (1.27) at −1.40 eV. Within 1.5 eV of the Fermi level it is lowest (0.35) at +0.10 eV.", "The remaining notes are on the crystal's structure and ground state.", "In its magnetic order, a distortion strains the crystal by up to 1.1%, which is averaged out in the structure that is given."]}, "run_times": {"this_property": ["Our DFT code, r²SCAN single point with density of states (8 atoms, 8×8×8 k-mesh, 14×14×14 k-mesh for the density of states, spin-polarised): 88 s on 16 vCPUs (AMD EPYC)."]}}